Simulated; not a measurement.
{"material": "amorphous Hf₂Sc₂O₇ on GaN", "family": "amorphous insulators on GaN and silicon carbide", "design": {"channel": "GaN", "host": "Hf", "guest": "Sc", "share": 0.5, "nitrogen": 0}, "what": "one periodic stack of amorphous Hf₂Sc₂O₇ and GaN(0001), with two interfaces", "formula": "Ga120Hf20Sc20H18N120O79", "method": "Quenched from the melt with the learned potential PET-MAD, and partly relaxed in r²SCAN with the channel's inner planes held. The barriers use this stack's line-up, HSE06 edges for the channel, and dielectric-dependent PBE0 edges for the vibrating glass. The channel is two mirrored halves, whose backs are capped with hydrogen and face each other across a gap.", "check_against_measurements": {"summary": "Barriers for holes were compared with 18 photoemission values from three groups, mostly of simple oxides on GaN. A change of insulator within one group's values was 0.63 eV off, against 1.03 eV for predicting no change, but among the metal oxides alone it was hardly better than predicting no change. Barriers for electrons failed the same check (1.6 eV off, no better than no change), and oxynitrides, the interface's own dipole and the other properties are unchecked.", "properties": {"barrier for holes": {"bar": "missed, with an error in a change of 0.63 eV, where 0.5 was allowed and predicting no change gives 1.03", "least_change_taken_as_resolved": "0.65 eV"}}, "failed": {"barrier for electrons": "an error in a change of 1.63 eV, against a bar of 0.50 and 1.60 for predicting no change"}}, "known_limit": "Against 12 measured cases on GaN and SiC, ten of this method's conduction edges were within about 0.8 eV, as often high as low. MgO's was about 3 eV too low, and that of an oxide of Al and Ti 1.5 eV too high. So a change in the barrier for electrons between insulators was no better than predicting none.", "caveats": ["By our own rule, a cell is partly crystallised if its cations' strongest Bragg peak is over half a perfect crystal's. Glassy ones have 0.15 to 0.4 of it, and some lie between.", "The hybrid's gaps of these glasses can miss those of real films by about 2 eV either way. Silica's is 9.9 eV against a measured 8.9 (Afanas'ev and Stesmans, 2000), and MgO's barriers on GaN are 2.3 eV for holes and 0.1 for electrons, against a measured 1.2 and 2.8 (Supardan and colleagues, 2019)."], "against_photoemission": "This very pair wasn't compared. In the check's HfO₂ on GaN, the barrier for holes is 0.31 eV above the median of 2 series of measurements (whose values span 1.3 eV). This design may miss by another amount.", "quench_ps": 13.8, "partly_crystallised": false, "strongest_bragg_peak_of_the_cations": 0.233, "barriers_ev": {"electrons": 2.121, "holes": 0.803}, "r2scan_gap_at_one_k_point_ev": 2.427, "largest_force_left_ev_angstrom": 0.036, "structure_from_learned_potential": {"lattice_angstrom": [[9.567, 5.524, 0.0], [-9.567, 5.524, 0.0], [0.0, 0.0, 46.41]], "sites_fractional": [["Ga", 0.9973, 0.5032, 0.6047], ["Ga", 0.1628, 0.8341, 0.6035], ["Ga", 0.9964, 0.9984, 0.6043], ["Ga", 0.1639, 0.332, 0.6043], ["Ga", 0.3289, 0.6658, 0.6052], ["Ga", 0.3305, 0.1661, 0.6048], ["Ga", 0.4985, 0.5039, 0.605], ["Ga", 0.663, 0.8333, 0.6028], ["Ga", 0.4974, 0.9992, 0.6037], ["Ga", 0.6661, 0.3341, 0.6043], ["Ga", 0.827, 0.6656, 0.6035], ["Ga", 0.8312, 0.1666, 0.604], ["N", 0.1645, 0.6668, 0.5906], ["N", 0.3314, 0.0013, 0.5909], ["N", 0.1651, 0.1666, 0.5905], ["N", 0.3303, 0.5002, 0.5914], ["N", 0.4945, 0.8308, 0.5903], ["N", 0.4978, 0.3348, 0.5918], ["N", 0.6621, 0.6667, 0.5898], ["N", 0.8315, 0.0007, 0.5904], ["N", 0.6637, 0.1666, 0.5905], ["N", 0.83, 0.5002, 0.5901], ["N", 0.9957, 0.8323, 0.5904], ["N", 0.9986, 0.3351, 0.5915], ["Ga", 0.1665, 0.6664, 0.5486], ["Ga", 0.3332, 0.0005, 0.5486], ["Ga", 0.1667, 0.1667, 0.5486], ["Ga", 0.3332, 0.5003, 0.5489], ["Ga", 0.4989, 0.8325, 0.5484], ["Ga", 0.4998, 0.3336, 0.5491], ["Ga", 0.6661, 0.6664, 0.5482], ["Ga", 0.8334, 0.0001, 0.5484], ["Ga", 0.6663, 0.1668, 0.5485], ["Ga", 0.833, 0.5, 0.5484], ["Ga", 0.9994, 0.8333, 0.5484], ["Ga", 0.9999, 0.3337, 0.5489], ["N", 0.0, 0.5, 0.5348], ["N", 0.1667, 0.8333, 0.5348], ["N", 0.0, 0.0, 0.5348], ["N", 0.1667, 0.3333, 0.5348], ["N", 0.3333, 0.6667, 0.5348], ["N", 0.3333, 0.1667, 0.5348], ["N", 0.5, 0.5, 0.5348], ["N", 0.6667, 0.8333, 0.5348], ["N", 0.5, 0.0, 0.5348], ["N", 0.6667, 0.3333, 0.5348], ["N", 0.8333, 0.6667, 0.5348], ["N", 0.8333, 0.1667, 0.5348], ["Ga", 0.0, 0.5, 0.4926], ["Ga", 0.1667, 0.8333, 0.4926], ["Ga", 0.0, 0.0, 0.4926], ["Ga", 0.1667, 0.3333, 0.4926], ["Ga", 0.3333, 0.6667, 0.4926], ["Ga", 0.3333, 0.1667, 0.4926], ["Ga", 0.5, 0.5, 0.4926], ["Ga", 0.6667, 0.8333, 0.4926], ["Ga", 0.5, 0.0, 0.4926], ["Ga", 0.6667, 0.3333, 0.4926], ["Ga", 0.8333, 0.6667, 0.4926], ["Ga", 0.8333, 0.1667, 0.4926], ["N", 0.1667, 0.6667, 0.4788], ["N", 0.3333, 1.0, 0.4788], ["N", 0.1667, 0.1667, 0.4788], ["N", 0.3333, 0.5, 0.4788], ["N", 0.5, 0.8333, 0.4788], ["N", 0.5, 0.3333, 0.4788], ["N", 0.6667, 0.6667, 0.4788], ["N", 0.8333, 1.0, 0.4788], ["N", 0.6667, 0.1667, 0.4788], ["N", 0.8333, 0.5, 0.4788], ["N", 0.0, 0.8333, 0.4788], ["N", 1.0, 0.3333, 0.4788], ["Ga", 0.1667, 0.6667, 0.4367], ["Ga", 0.3333, 1.0, 0.4367], ["Ga", 0.1667, 0.1667, 0.4367], ["Ga", 0.3333, 0.5, 0.4367], ["Ga", 0.5, 0.8333, 0.4367], ["Ga", 0.5, 0.3333, 0.4367], ["Ga", 0.6667, 0.6667, 0.4367], ["Ga", 0.8333, 1.0, 0.4367], ["Ga", 0.6667, 0.1667, 0.4367], ["Ga", 0.8333, 0.5, 0.4367], ["Ga", 0.0, 0.8333, 0.4367], ["Ga", 1.0, 0.3333, 0.4367], ["N", 0.0, 0.5, 0.4229], ["N", 0.1667, 0.8333, 0.4229], ["N", 0.0, 0.0, 0.4229], ["N", 0.1667, 0.3333, 0.4229], ["N", 0.3333, 0.6667, 0.4229], ["N", 0.3333, 0.1667, 0.4229], ["N", 0.5, 0.5, 0.4229], ["N", 0.6667, 0.8333, 0.4229], ["N", 0.5, 0.0, 0.4229], ["N", 0.6667, 0.3333, 0.4229], ["N", 0.8333, 0.6667, 0.4229], ["N", 0.8333, 0.1667, 0.4229], ["Ga", 0.0, 0.5, 0.3807], ["Ga", 0.1667, 0.8333, 0.3807], ["Ga", 0.0, 0.0, 0.3807], ["Ga", 0.1667, 0.3333, 0.3807], ["Ga", 0.3333, 0.6667, 0.3807], ["Ga", 0.3333, 0.1667, 0.3807], ["Ga", 0.5, 0.5, 0.3807], ["Ga", 0.6667, 0.8333, 0.3807], ["Ga", 0.5, 0.0, 0.3807], ["Ga", 0.6667, 0.3333, 0.3807], ["Ga", 0.8333, 0.6667, 0.3807], ["Ga", 0.8333, 0.1667, 0.3807], ["N", 0.1667, 0.6667, 0.3669], ["N", 0.3333, 1.0, 0.3669], ["N", 0.1667, 0.1667, 0.3669], ["N", 0.3333, 0.5, 0.3669], ["N", 0.5, 0.8333, 0.3669], ["N", 0.5, 0.3333, 0.3669], ["N", 0.6667, 0.6667, 0.3669], ["N", 0.8333, 1.0, 0.3669], ["N", 0.6667, 0.1667, 0.3669], ["N", 0.8333, 0.5, 0.3669], ["N", 0.0, 0.8333, 0.3669], ["N", 1.0, 0.3333, 0.3669], ["H", 0.3333, 1.0, 0.3449], ["H", 0.1667, 0.1667, 0.3449], ["H", 0.3333, 0.5, 0.3449], ["H", 0.5, 0.8333, 0.3449], ["H", 0.6667, 0.6667, 0.3449], ["H", 0.6667, 0.1667, 0.3449], ["H", 0.8333, 0.5, 0.3449], ["H", 0.0, 0.8333, 0.3449], ["H", 1.0, 0.3333, 0.3449], ["Ga", 0.0082, 0.4993, 0.9992], ["Ga", 0.1726, 0.83, 0.0018], ["Ga", 0.0102, 0.0016, 0.9972], ["Ga", 0.1698, 0.3294, 0.9989], ["Ga", 0.3385, 0.6614, 0.0003], ["Ga", 0.3392, 0.1659, 0.003], ["Ga", 0.5001, 0.4942, 0.0008], ["Ga", 0.6718, 0.8338, 0.9984], ["Ga", 0.5048, 0.9973, 0.9985], ["Ga", 0.6751, 0.3325, 0.9985], ["Ga", 0.8361, 0.6649, 0.007], ["Ga", 0.8398, 0.1665, 0.9988], ["N", 0.1713, 0.6636, 0.0144], ["N", 0.3385, 0.9966, 0.0145], ["N", 0.1705, 0.1652, 0.0142], ["N", 0.3344, 0.4943, 0.0145], ["N", 0.5037, 0.8297, 0.0135], ["N", 0.51, 0.3327, 0.0145], ["N", 0.6685, 0.665, 0.0134], ["N", 0.8425, 0.0004, 0.0125], ["N", 0.6727, 0.1663, 0.0131], ["N", 0.8401, 0.4992, 0.0136], ["N", 0.0041, 0.8333, 0.0133], ["N", 0.0044, 0.3323, 0.0133], ["Ga", 0.1673, 0.6656, 0.0561], ["Ga", 0.3351, 0.9997, 0.0563], ["Ga", 0.1667, 0.1669, 0.0559], ["Ga", 0.3326, 0.4989, 0.056], ["Ga", 0.5003, 0.8331, 0.0554], ["Ga", 0.5019, 0.3335, 0.0562], ["Ga", 0.6651, 0.667, 0.0564], ["Ga", 0.8349, 0.0005, 0.0549], ["Ga", 0.6674, 0.1663, 0.0552], ["Ga", 0.834, 0.4977, 0.0565], ["Ga", 0.0021, 0.8359, 0.0565], ["Ga", 0.0006, 0.3328, 0.0554], ["N", 0.0, 0.5, 0.0698], ["N", 0.1667, 0.8333, 0.0698], ["N", 0.0, 0.0, 0.0698], ["N", 0.1667, 0.3333, 0.0698], ["N", 0.3333, 0.6667, 0.0698], ["N", 0.3333, 0.1667, 0.0698], ["N", 0.5, 0.5, 0.0698], ["N", 0.6667, 0.8333, 0.0698], ["N", 0.5, 0.0, 0.0698], ["N", 0.6667, 0.3333, 0.0698], ["N", 0.8333, 0.6667, 0.0698], ["N", 0.8333, 0.1667, 0.0698], ["Ga", 0.0, 0.5, 0.1119], ["Ga", 0.1667, 0.8333, 0.1119], ["Ga", 0.0, 0.0, 0.1119], ["Ga", 0.1667, 0.3333, 0.1119], ["Ga", 0.3333, 0.6667, 0.1119], ["Ga", 0.3333, 0.1667, 0.1119], ["Ga", 0.5, 0.5, 0.1119], ["Ga", 0.6667, 0.8333, 0.1119], ["Ga", 0.5, 0.0, 0.1119], ["Ga", 0.6667, 0.3333, 0.1119], ["Ga", 0.8333, 0.6667, 0.1119], ["Ga", 0.8333, 0.1667, 0.1119], ["N", 0.1667, 0.6667, 0.1257], ["N", 0.3333, 1.0, 0.1257], ["N", 0.1667, 0.1667, 0.1257], ["N", 0.3333, 0.5, 0.1257], ["N", 0.5, 0.8333, 0.1257], ["N", 0.5, 0.3333, 0.1257], ["N", 0.6667, 0.6667, 0.1257], ["N", 0.8333, 1.0, 0.1257], ["N", 0.6667, 0.1667, 0.1257], ["N", 0.8333, 0.5, 0.1257], ["N", 0.0, 0.8333, 0.1257], ["N", 1.0, 0.3333, 0.1257], ["Ga", 0.1667, 0.6667, 0.1679], ["Ga", 0.3333, 1.0, 0.1679], ["Ga", 0.1667, 0.1667, 0.1679], ["Ga", 0.3333, 0.5, 0.1679], ["Ga", 0.5, 0.8333, 0.1679], ["Ga", 0.5, 0.3333, 0.1679], ["Ga", 0.6667, 0.6667, 0.1679], ["Ga", 0.8333, 1.0, 0.1679], ["Ga", 0.6667, 0.1667, 0.1679], ["Ga", 0.8333, 0.5, 0.1679], ["Ga", 0.0, 0.8333, 0.1679], ["Ga", 1.0, 0.3333, 0.1679], ["N", 0.0, 0.5, 0.1817], ["N", 0.1667, 0.8333, 0.1817], ["N", 0.0, 0.0, 0.1817], ["N", 0.1667, 0.3333, 0.1817], ["N", 0.3333, 0.6667, 0.1817], ["N", 0.3333, 0.1667, 0.1817], ["N", 0.5, 0.5, 0.1817], ["N", 0.6667, 0.8333, 0.1817], ["N", 0.5, 0.0, 0.1817], ["N", 0.6667, 0.3333, 0.1817], ["N", 0.8333, 0.6667, 0.1817], ["N", 0.8333, 0.1667, 0.1817], ["Ga", 0.0, 0.5, 0.2238], ["Ga", 0.1667, 0.8333, 0.2238], ["Ga", 0.0, 0.0, 0.2238], ["Ga", 0.1667, 0.3333, 0.2238], ["Ga", 0.3333, 0.6667, 0.2238], ["Ga", 0.3333, 0.1667, 0.2238], ["Ga", 0.5, 0.5, 0.2238], ["Ga", 0.6667, 0.8333, 0.2238], ["Ga", 0.5, 0.0, 0.2238], ["Ga", 0.6667, 0.3333, 0.2238], ["Ga", 0.8333, 0.6667, 0.2238], ["Ga", 0.8333, 0.1667, 0.2238], ["N", 0.1667, 0.6667, 0.2376], ["N", 0.3333, 1.0, 0.2376], ["N", 0.1667, 0.1667, 0.2376], ["N", 0.3333, 0.5, 0.2376], ["N", 0.5, 0.8333, 0.2376], ["N", 0.5, 0.3333, 0.2376], ["N", 0.6667, 0.6667, 0.2376], ["N", 0.8333, 1.0, 0.2376], ["N", 0.6667, 0.1667, 0.2376], ["N", 0.8333, 0.5, 0.2376], ["N", 0.0, 0.8333, 0.2376], ["N", 1.0, 0.3333, 0.2376], ["H", 0.3333, 1.0, 0.2596], ["H", 0.1667, 0.1667, 0.2596], ["H", 0.3333, 0.5, 0.2596], ["H", 0.5, 0.8333, 0.2596], ["H", 0.6667, 0.6667, 0.2596], ["H", 0.6667, 0.1667, 0.2596], ["H", 0.8333, 0.5, 0.2596], ["H", 0.0, 0.8333, 0.2596], ["H", 1.0, 0.3333, 0.2596], ["O", 0.157, 0.0712, 0.9065], ["Sc", 0.312, 0.8234, 0.6662], ["Sc", 0.6969, 0.4688, 0.7931], ["Sc", 0.5145, 0.3213, 0.9412], ["Sc", 0.5086, 0.3443, 0.6653], ["O", 0.3104, 0.6546, 0.646], ["O", 0.4174, 0.1458, 0.9134], ["O", 0.0351, 0.6014, 0.9064], ["O", 0.4723, 0.1948, 0.8602], ["O", 0.4612, 0.7561, 0.8472], ["O", 0.0153, 0.0168, 0.6434], ["Hf", 0.8689, 0.9511, 0.725], ["O", 0.0135, 0.2735, 0.8462], ["O", 0.9684, 0.3287, 0.8994], ["Sc", 0.0911, 0.572, 0.7235], ["Hf", 0.1889, 0.9729, 0.83], ["Hf", 0.1466, 0.4332, 0.873], ["O", 0.6543, 0.5104, 0.7518], ["O", 0.7195, 0.8902, 0.6946], ["Sc", 0.3314, 0.7896, 0.8209], ["O", 0.4811, 0.9257, 0.699], ["O", 0.6902, 0.8505, 0.9598], ["O", 0.6981, 0.3554, 0.9583], ["O", 0.0039, 0.931, 0.8092], ["O", 0.6909, 0.222, 0.7507], ["Hf", 0.1597, 0.1596, 0.6665], ["O", 0.7194, 0.173, 0.6923], ["O", 0.5262, 0.9973, 0.9598], ["O", 0.1914, 0.3103, 0.9018], ["O", 0.4983, 0.246, 0.7029], ["O", 0.2906, 0.5938, 0.9068], ["Sc", 0.8505, 0.2467, 0.7699], ["O", 0.651, 0.8728, 0.7503], ["Hf", 0.4714, 0.387, 0.7284], ["O", 0.5512, 0.8812, 0.9025], ["O", 0.3324, 0.341, 0.6903], ["O", 0.719, 0.3083, 0.8054], ["O", 0.8685, 0.7658, 0.6943], ["O", 0.89, 0.5127, 0.698], ["O", 0.26, 0.8541, 0.9105], ["Hf", 0.6755, 0.9915, 0.9365], ["O", 0.4541, 0.4066, 0.9099], ["Sc", 0.5676, 0.1303, 0.7199], ["Hf", 0.476, 0.5852, 0.825], ["Hf", 0.8196, 0.6164, 0.7252], ["O", 0.8182, 0.0841, 0.7966], ["O", 0.4214, 0.6982, 0.7939], ["O", 0.85, 0.1761, 0.9582], ["O", 0.1214, 0.1904, 0.779], ["Sc", 0.5072, 0.0589, 0.8878], ["O", 0.0594, 0.0146, 0.9581], ["O", 0.8606, 0.0437, 0.91], ["Sc", 0.3262, 0.4605, 0.9358], ["Sc", 0.3393, 0.2484, 0.8836], ["O", 0.1391, 0.4335, 0.7004], ["O", 0.887, 0.8111, 0.7493], ["O", 0.8135, 0.6704, 0.6431], ["Hf", 0.68, 0.6977, 0.6705], ["O", 0.331, 0.1764, 0.6457], ["O", 0.311, 0.909, 0.8534], ["O", 0.198, 0.1654, 0.8361], ["O", 0.3219, 0.4211, 0.7466], ["Hf", 0.299, 0.4976, 0.6733], ["Sc", 0.8263, 0.7912, 0.841], ["Hf", 0.1349, 0.7419, 0.8759], ["Sc", 0.2643, 0.53, 0.7714], ["O", 0.1615, 0.3114, 0.9586], ["O", 0.1739, 0.3279, 0.6451], ["O", 0.8135, 0.1663, 0.6437], ["O", 0.6653, 0.3346, 0.6448], ["O", 0.8646, 0.9899, 0.8491], ["O", 0.4933, 0.9757, 0.6436], ["O", 0.1668, 0.6106, 0.8512], ["Sc", 0.8333, 0.1419, 0.8749], ["O", 0.8433, 0.6416, 0.8104], ["O", 0.6614, 0.8372, 0.6426], ["O", 0.476, 0.6453, 0.6933], ["O", 0.9671, 0.6192, 0.7517], ["O", 0.3546, 0.1617, 0.9638], ["O", 0.4792, 0.4672, 0.9622], ["Hf", 0.2398, 0.0032, 0.9361], ["O", 0.0633, 0.0958, 0.7062], ["O", 0.0568, 0.4085, 0.7577], ["O", 0.1768, 0.8222, 0.962], ["O", 0.3157, 0.6262, 0.9612], ["Hf", 0.4909, 0.6958, 0.8838], ["O", 0.5204, 0.4309, 0.8116], ["Sc", 0.9874, 0.6817, 0.6663], ["O", 0.1602, 0.8272, 0.6431], ["Hf", 0.1825, 0.6667, 0.9377], ["O", 0.6946, 0.1668, 0.9103], ["O", 0.0142, 0.5048, 0.9593], ["O", 0.0292, 0.8241, 0.8589], ["Hf", 0.0476, 0.1498, 0.9281], ["O", 0.4155, 0.248, 0.7586], ["Hf", 0.6612, 0.003, 0.6669], ["Sc", 0.8556, 0.3359, 0.9334], ["O", 0.6401, 0.6737, 0.8642], ["O", 0.2935, 0.6733, 0.74], ["O", 0.1737, 0.818, 0.8026], ["Hf", 0.6379, 0.8955, 0.7922], ["O", 0.3631, 0.113, 0.8071], ["O", 0.5078, 0.9667, 0.8041], ["O", 0.9017, 0.1334, 0.7407], ["O", 0.6498, 0.0985, 0.8551], ["Hf", 0.0008, 0.119, 0.8191], ["Sc", 0.4845, 0.777, 0.7234], ["Hf", 0.5551, 0.1523, 0.8245], ["O", 0.9749, 0.5105, 0.6439], ["Hf", 0.3211, 0.2684, 0.7938], ["O", 0.6727, 0.7546, 0.8102], ["Sc", 0.8275, 0.3463, 0.6672], ["Sc", 0.9876, 0.765, 0.7831], ["O", 0.504, 0.5174, 0.6456], ["Sc", 0.1075, 0.2712, 0.7351], ["O", 0.2945, 0.4368, 0.8058], ["O", 0.633, 0.5208, 0.6959], ["O", 0.1552, 0.7253, 0.6937], ["O", 0.3551, 0.4923, 0.8614]]}, "structure_after_r2scan": {"lattice_angstrom": [[9.567, 5.524, 0.0], [-9.567, 5.524, 0.0], [0.0, 0.0, 46.41]], "sites_fractional": [["Ga", 0.9963, 0.5045, 0.605], ["Ga", 0.162, 0.835, 0.6035], ["Ga", 0.9965, 0.0001, 0.6046], ["Ga", 0.1636, 0.3332, 0.6044], ["Ga", 0.328, 0.6667, 0.6052], ["Ga", 0.3302, 0.1676, 0.6054], ["Ga", 0.4983, 0.5051, 0.6053], ["Ga", 0.6623, 0.8349, 0.6029], ["Ga", 0.4965, 0.9998, 0.6037], ["Ga", 0.6653, 0.3353, 0.6049], ["Ga", 0.8262, 0.667, 0.6038], ["Ga", 0.8307, 0.1681, 0.6045], ["N", 0.1637, 0.6678, 0.5906], ["N", 0.3308, 0.0027, 0.591], ["N", 0.1652, 0.1682, 0.5906], ["N", 0.3301, 0.5012, 0.5914], ["N", 0.4936, 0.8317, 0.5902], ["N", 0.4975, 0.3359, 0.5919], ["N", 0.6616, 0.6682, 0.5899], ["N", 0.8313, 0.0024, 0.5906], ["N", 0.6632, 0.1679, 0.5907], ["N", 0.829, 0.5012, 0.5903], ["N", 0.9951, 0.8337, 0.5904], ["N", 0.998, 0.3363, 0.5917], ["Ga", 0.1664, 0.6665, 0.5487], ["Ga", 0.3332, 0.0007, 0.5488], ["Ga", 0.1668, 0.1669, 0.5488], ["Ga", 0.3332, 0.5004, 0.549], ["Ga", 0.4987, 0.8327, 0.5485], ["Ga", 0.4998, 0.3338, 0.5493], ["Ga", 0.666, 0.6666, 0.5483], ["Ga", 0.8335, 0.0006, 0.5486], ["Ga", 0.6663, 0.167, 0.5487], ["Ga", 0.8328, 0.5001, 0.5487], ["Ga", 0.9992, 0.8334, 0.5486], ["Ga", 0.9999, 0.334, 0.5491], ["N", 0.0, 0.5, 0.5348], ["N", 0.1667, 0.8333, 0.5348], ["N", 0.0, 0.0, 0.5348], ["N", 0.1667, 0.3333, 0.5348], ["N", 0.3333, 0.6667, 0.5348], ["N", 0.3333, 0.1667, 0.5348], ["N", 0.5, 0.5, 0.5348], ["N", 0.6667, 0.8333, 0.5348], ["N", 0.5, 0.0, 0.5348], ["N", 0.6667, 0.3333, 0.5348], ["N", 0.8333, 0.6667, 0.5348], ["N", 0.8333, 0.1667, 0.5348], ["Ga", 0.0, 0.5, 0.4926], ["Ga", 0.1667, 0.8333, 0.4926], ["Ga", 0.0, 0.0, 0.4926], ["Ga", 0.1667, 0.3333, 0.4926], ["Ga", 0.3333, 0.6667, 0.4926], ["Ga", 0.3333, 0.1667, 0.4926], ["Ga", 0.5, 0.5, 0.4926], ["Ga", 0.6667, 0.8333, 0.4926], ["Ga", 0.5, 0.0, 0.4926], ["Ga", 0.6667, 0.3333, 0.4926], ["Ga", 0.8333, 0.6667, 0.4926], ["Ga", 0.8333, 0.1667, 0.4926], ["N", 0.1667, 0.6667, 0.4788], ["N", 0.3333, 1.0, 0.4788], ["N", 0.1667, 0.1667, 0.4788], ["N", 0.3333, 0.5, 0.4788], ["N", 0.5, 0.8333, 0.4788], ["N", 0.5, 0.3333, 0.4788], ["N", 0.6667, 0.6667, 0.4788], ["N", 0.8333, 1.0, 0.4788], ["N", 0.6667, 0.1667, 0.4788], ["N", 0.8333, 0.5, 0.4788], ["N", 0.0, 0.8333, 0.4788], ["N", 1.0, 0.3333, 0.4788], ["Ga", 0.1667, 0.6667, 0.4367], ["Ga", 0.3333, 1.0, 0.4367], ["Ga", 0.1667, 0.1667, 0.4367], ["Ga", 0.3333, 0.5, 0.4367], ["Ga", 0.5, 0.8333, 0.4367], ["Ga", 0.5, 0.3333, 0.4367], ["Ga", 0.6667, 0.6667, 0.4367], ["Ga", 0.8333, 1.0, 0.4367], ["Ga", 0.6667, 0.1667, 0.4367], ["Ga", 0.8333, 0.5, 0.4367], ["Ga", 0.0, 0.8333, 0.4367], ["Ga", 1.0, 0.3333, 0.4367], ["N", 0.0, 0.5, 0.4229], ["N", 0.1667, 0.8333, 0.4229], ["N", 0.0, 0.0, 0.4229], ["N", 0.1667, 0.3333, 0.4229], ["N", 0.3333, 0.6667, 0.4229], ["N", 0.3333, 0.1667, 0.4229], ["N", 0.5, 0.5, 0.4229], ["N", 0.6667, 0.8333, 0.4229], ["N", 0.5, 0.0, 0.4229], ["N", 0.6667, 0.3333, 0.4229], ["N", 0.8333, 0.6667, 0.4229], ["N", 0.8333, 0.1667, 0.4229], ["Ga", 0.0, 0.5, 0.3807], ["Ga", 0.1667, 0.8333, 0.3807], ["Ga", 0.0, 0.0, 0.3807], ["Ga", 0.1667, 0.3333, 0.3807], ["Ga", 0.3333, 0.6667, 0.3807], ["Ga", 0.3333, 0.1667, 0.3807], ["Ga", 0.5, 0.5, 0.3807], ["Ga", 0.6667, 0.8333, 0.3807], ["Ga", 0.5, 0.0, 0.3807], ["Ga", 0.6667, 0.3333, 0.3807], ["Ga", 0.8333, 0.6667, 0.3807], ["Ga", 0.8333, 0.1667, 0.3807], ["N", 0.1667, 0.6667, 0.3669], ["N", 0.3333, 1.0, 0.3669], ["N", 0.1667, 0.1667, 0.3669], ["N", 0.3333, 0.5, 0.3669], ["N", 0.5, 0.8333, 0.3669], ["N", 0.5, 0.3333, 0.3669], ["N", 0.6667, 0.6667, 0.3669], ["N", 0.8333, 1.0, 0.3669], ["N", 0.6667, 0.1667, 0.3669], ["N", 0.8333, 0.5, 0.3669], ["N", 0.0, 0.8333, 0.3669], ["N", 1.0, 0.3333, 0.3669], ["H", 0.3333, 1.0, 0.3449], ["H", 0.1667, 0.1667, 0.3449], ["H", 0.3333, 0.5, 0.3449], ["H", 0.5, 0.8333, 0.3449], ["H", 0.6667, 0.6667, 0.3449], ["H", 0.6667, 0.1667, 0.3449], ["H", 0.8333, 0.5, 0.3449], ["H", 0.0, 0.8333, 0.3449], ["H", 1.0, 0.3333, 0.3449], ["Ga", 0.0065, 0.5011, 0.9989], ["Ga", 0.1715, 0.8305, 0.0016], ["Ga", 0.008, 0.0028, 0.9967], ["Ga", 0.1689, 0.3306, 0.9984], ["Ga", 0.3367, 0.6626, 0.0005], ["Ga", 0.3365, 0.165, 0.0027], ["Ga", 0.499, 0.4936, 0.0007], ["Ga", 0.6688, 0.8335, 0.9983], ["Ga", 0.5035, 0.9984, 0.9988], ["Ga", 0.673, 0.3322, 0.999], ["Ga", 0.8354, 0.6662, 0.0066], ["Ga", 0.8376, 0.1662, 0.9993], ["N", 0.1694, 0.6639, 0.0145], ["N", 0.3371, 0.9971, 0.0146], ["N", 0.1688, 0.1661, 0.014], ["N", 0.3337, 0.4949, 0.0143], ["N", 0.5023, 0.8306, 0.0137], ["N", 0.5074, 0.3314, 0.0145], ["N", 0.667, 0.665, 0.0133], ["N", 0.8401, 0.9997, 0.0124], ["N", 0.6718, 0.1668, 0.0135], ["N", 0.8388, 0.5002, 0.0136], ["N", 0.0032, 0.8348, 0.0132], ["N", 0.0036, 0.3338, 0.0129], ["Ga", 0.1671, 0.6658, 0.056], ["Ga", 0.3349, 0.9998, 0.0561], ["Ga", 0.1663, 0.1671, 0.0557], ["Ga", 0.3324, 0.4988, 0.0558], ["Ga", 0.5001, 0.8333, 0.0554], ["Ga", 0.5014, 0.3332, 0.0561], ["Ga", 0.6648, 0.6669, 0.0562], ["Ga", 0.8347, 0.0003, 0.0548], ["Ga", 0.6672, 0.1663, 0.0554], ["Ga", 0.8339, 0.498, 0.0563], ["Ga", 0.0021, 0.8361, 0.0562], ["Ga", 0.0007, 0.3332, 0.0552], ["N", 0.0, 0.5, 0.0698], ["N", 0.1667, 0.8333, 0.0698], ["N", 0.0, 0.0, 0.0698], ["N", 0.1667, 0.3333, 0.0698], ["N", 0.3333, 0.6667, 0.0698], ["N", 0.3333, 0.1667, 0.0698], ["N", 0.5, 0.5, 0.0698], ["N", 0.6667, 0.8333, 0.0698], ["N", 0.5, 0.0, 0.0698], ["N", 0.6667, 0.3333, 0.0698], ["N", 0.8333, 0.6667, 0.0698], ["N", 0.8333, 0.1667, 0.0698], ["Ga", 0.0, 0.5, 0.1119], ["Ga", 0.1667, 0.8333, 0.1119], ["Ga", 0.0, 0.0, 0.1119], ["Ga", 0.1667, 0.3333, 0.1119], ["Ga", 0.3333, 0.6667, 0.1119], ["Ga", 0.3333, 0.1667, 0.1119], ["Ga", 0.5, 0.5, 0.1119], ["Ga", 0.6667, 0.8333, 0.1119], ["Ga", 0.5, 0.0, 0.1119], ["Ga", 0.6667, 0.3333, 0.1119], ["Ga", 0.8333, 0.6667, 0.1119], ["Ga", 0.8333, 0.1667, 0.1119], ["N", 0.1667, 0.6667, 0.1257], ["N", 0.3333, 1.0, 0.1257], ["N", 0.1667, 0.1667, 0.1257], ["N", 0.3333, 0.5, 0.1257], ["N", 0.5, 0.8333, 0.1257], ["N", 0.5, 0.3333, 0.1257], ["N", 0.6667, 0.6667, 0.1257], ["N", 0.8333, 1.0, 0.1257], ["N", 0.6667, 0.1667, 0.1257], ["N", 0.8333, 0.5, 0.1257], ["N", 0.0, 0.8333, 0.1257], ["N", 1.0, 0.3333, 0.1257], ["Ga", 0.1667, 0.6667, 0.1679], ["Ga", 0.3333, 1.0, 0.1679], ["Ga", 0.1667, 0.1667, 0.1679], ["Ga", 0.3333, 0.5, 0.1679], ["Ga", 0.5, 0.8333, 0.1679], ["Ga", 0.5, 0.3333, 0.1679], ["Ga", 0.6667, 0.6667, 0.1679], ["Ga", 0.8333, 1.0, 0.1679], ["Ga", 0.6667, 0.1667, 0.1679], ["Ga", 0.8333, 0.5, 0.1679], ["Ga", 0.0, 0.8333, 0.1679], ["Ga", 1.0, 0.3333, 0.1679], ["N", 0.0, 0.5, 0.1817], ["N", 0.1667, 0.8333, 0.1817], ["N", 0.0, 0.0, 0.1817], ["N", 0.1667, 0.3333, 0.1817], ["N", 0.3333, 0.6667, 0.1817], ["N", 0.3333, 0.1667, 0.1817], ["N", 0.5, 0.5, 0.1817], ["N", 0.6667, 0.8333, 0.1817], ["N", 0.5, 0.0, 0.1817], ["N", 0.6667, 0.3333, 0.1817], ["N", 0.8333, 0.6667, 0.1817], ["N", 0.8333, 0.1667, 0.1817], ["Ga", 0.0, 0.5, 0.2238], ["Ga", 0.1667, 0.8333, 0.2238], ["Ga", 0.0, 0.0, 0.2238], ["Ga", 0.1667, 0.3333, 0.2238], ["Ga", 0.3333, 0.6667, 0.2238], ["Ga", 0.3333, 0.1667, 0.2238], ["Ga", 0.5, 0.5, 0.2238], ["Ga", 0.6667, 0.8333, 0.2238], ["Ga", 0.5, 0.0, 0.2238], ["Ga", 0.6667, 0.3333, 0.2238], ["Ga", 0.8333, 0.6667, 0.2238], ["Ga", 0.8333, 0.1667, 0.2238], ["N", 0.1667, 0.6667, 0.2376], ["N", 0.3333, 1.0, 0.2376], ["N", 0.1667, 0.1667, 0.2376], ["N", 0.3333, 0.5, 0.2376], ["N", 0.5, 0.8333, 0.2376], ["N", 0.5, 0.3333, 0.2376], ["N", 0.6667, 0.6667, 0.2376], ["N", 0.8333, 1.0, 0.2376], ["N", 0.6667, 0.1667, 0.2376], ["N", 0.8333, 0.5, 0.2376], ["N", 0.0, 0.8333, 0.2376], ["N", 1.0, 0.3333, 0.2376], ["H", 0.3333, 1.0, 0.2596], ["H", 0.1667, 0.1667, 0.2596], ["H", 0.3333, 0.5, 0.2596], ["H", 0.5, 0.8333, 0.2596], ["H", 0.6667, 0.6667, 0.2596], ["H", 0.6667, 0.1667, 0.2596], ["H", 0.8333, 0.5, 0.2596], ["H", 0.0, 0.8333, 0.2596], ["H", 1.0, 0.3333, 0.2596], ["O", 0.1484, 0.0772, 0.9058], ["Sc", 0.3085, 0.8236, 0.6661], ["Sc", 0.6939, 0.4809, 0.7937], ["Sc", 0.5093, 0.3104, 0.9409], ["Sc", 0.5077, 0.3489, 0.6666], ["O", 0.3073, 0.6553, 0.6458], ["O", 0.4034, 0.1338, 0.913], ["O", 0.0558, 0.5682, 0.9006], ["O", 0.4722, 0.1997, 0.8597], ["O", 0.4658, 0.7715, 0.8469], ["O", 0.0165, 0.0224, 0.6434], ["Hf", 0.8646, 0.9535, 0.725], ["O", 0.0114, 0.2843, 0.8487], ["O", 0.9727, 0.3037, 0.905], ["Sc", 0.087, 0.5743, 0.7238], ["Hf", 0.1852, 0.9784, 0.8306], ["Hf", 0.1434, 0.447, 0.8764], ["O", 0.6546, 0.5158, 0.7521], ["O", 0.7179, 0.8956, 0.6941], ["Sc", 0.328, 0.7943, 0.8211], ["O", 0.4758, 0.9265, 0.6986], ["O", 0.6768, 0.8445, 0.9596], ["O", 0.6938, 0.3503, 0.959], ["O", 0.0036, 0.9421, 0.8097], ["O", 0.6468, 0.1313, 0.755], ["Hf", 0.1589, 0.164, 0.6671], ["O", 0.7141, 0.1766, 0.6933], ["O", 0.5259, 0.0024, 0.9604], ["O", 0.2011, 0.3228, 0.9013], ["O", 0.4991, 0.254, 0.7048], ["O", 0.3034, 0.6027, 0.9084], ["Sc", 0.8327, 0.2376, 0.7699], ["O", 0.6511, 0.8633, 0.7497], ["Hf", 0.4691, 0.3954, 0.7291], ["O", 0.5434, 0.8932, 0.9021], ["O", 0.3313, 0.3453, 0.6904], ["O", 0.7144, 0.3137, 0.8012], ["O", 0.8666, 0.7712, 0.6942], ["O", 0.8852, 0.5155, 0.6983], ["O", 0.2245, 0.8387, 0.9108], ["Hf", 0.6702, 0.9902, 0.9366], ["O", 0.4565, 0.4004, 0.91], ["Sc", 0.5545, 0.1205, 0.7198], ["Hf", 0.4725, 0.5968, 0.8251], ["Hf", 0.8191, 0.6243, 0.7256], ["O", 0.8183, 0.0909, 0.7977], ["O", 0.4174, 0.7067, 0.7934], ["O", 0.846, 0.1727, 0.9588], ["O", 0.1231, 0.2025, 0.7802], ["Sc", 0.5122, 0.0699, 0.8868], ["O", 0.0506, 0.0174, 0.9575], ["O", 0.8488, 0.0337, 0.9106], ["Sc", 0.3322, 0.4605, 0.9354], ["Sc", 0.3343, 0.2454, 0.8838], ["O", 0.1333, 0.4368, 0.7], ["O", 0.8889, 0.8179, 0.7493], ["O", 0.8117, 0.674, 0.6431], ["Hf", 0.6781, 0.7026, 0.6705], ["O", 0.3311, 0.1809, 0.646], ["O", 0.3011, 0.9097, 0.8547], ["O", 0.1984, 0.1738, 0.8375], ["O", 0.3193, 0.433, 0.7455], ["Hf", 0.2945, 0.4998, 0.6738], ["Sc", 0.8235, 0.7988, 0.8409], ["Hf", 0.1284, 0.7395, 0.874], ["Sc", 0.2568, 0.5336, 0.7717], ["O", 0.1621, 0.3157, 0.9583], ["O", 0.1733, 0.3312, 0.6451], ["O", 0.8112, 0.1698, 0.6441], ["O", 0.6633, 0.3377, 0.6453], ["O", 0.8675, 0.0008, 0.8501], ["O", 0.4909, 0.9768, 0.6434], ["O", 0.1736, 0.6199, 0.8485], ["Sc", 0.8312, 0.1404, 0.8755], ["O", 0.8413, 0.6529, 0.8105], ["O", 0.6584, 0.8411, 0.6424], ["O", 0.472, 0.6501, 0.693], ["O", 0.965, 0.6254, 0.7519], ["O", 0.3453, 0.1558, 0.9636], ["O", 0.4787, 0.461, 0.9623], ["Hf", 0.2221, 0.9998, 0.9358], ["O", 0.0606, 0.1016, 0.7063], ["O", 0.0485, 0.41, 0.7573], ["O", 0.172, 0.8203, 0.9621], ["O", 0.3113, 0.6285, 0.9617], ["Hf", 0.4915, 0.7071, 0.8833], ["O", 0.5192, 0.4407, 0.813], ["Sc", 0.9845, 0.6845, 0.6664], ["O", 0.1574, 0.8283, 0.6429], ["Hf", 0.1808, 0.663, 0.9371], ["O", 0.6935, 0.1743, 0.9107], ["O", 0.0086, 0.5091, 0.9587], ["O", 0.0183, 0.8195, 0.8586], ["Hf", 0.0411, 0.1621, 0.9265], ["O", 0.4162, 0.2623, 0.7604], ["Hf", 0.6587, 0.0069, 0.6671], ["Sc", 0.8504, 0.3304, 0.9348], ["O", 0.64, 0.6828, 0.8642], ["O", 0.2879, 0.6771, 0.74], ["O", 0.1721, 0.8277, 0.8029], ["Hf", 0.6335, 0.9051, 0.7907], ["O", 0.3596, 0.1169, 0.8079], ["O", 0.5042, 0.9721, 0.8059], ["O", 0.8981, 0.1343, 0.7413], ["O", 0.6563, 0.1149, 0.8542], ["Hf", 0.0021, 0.1322, 0.8206], ["Sc", 0.4806, 0.778, 0.7239], ["Hf", 0.5555, 0.1601, 0.8233], ["O", 0.972, 0.5129, 0.6441], ["Hf", 0.3219, 0.2769, 0.7959], ["O", 0.6704, 0.7698, 0.8103], ["Sc", 0.8259, 0.3494, 0.668], ["Sc", 0.9877, 0.7753, 0.7833], ["O", 0.5042, 0.5202, 0.6456], ["Sc", 0.1027, 0.2731, 0.7365], ["O", 0.2941, 0.4462, 0.8059], ["O", 0.6303, 0.5283, 0.6966], ["O", 0.1516, 0.7283, 0.6935], ["O", 0.3534, 0.5107, 0.8616]]}, "definitions": "The barrier for holes is the channel's valence edge less the insulator's, and that for electrons is the insulator's conduction edge less the channel's. By our own rule, the glass's valence edge passes over one filled level for every 20 anions, which in oxides usually puts it 0.2 to 0.7 eV under the highest, and with nitrogen can put it further. Its conduction edge passes over up to as many empty levels that are spread over fewer than ten atoms.", "run_times": ["r²SCAN and HSE06 on the channel's crystal (4 atoms): 11 s on 16 vCPUs (Intel Xeon).", "melt, quench and vibrations of the glass with PET-MAD, 6 runs (99 atoms): 1,914 to 2,050 s each on 4 vCPUs (AMD EPYC).", "r²SCAN relaxation of the glass in the DFT code, 6 runs (99 atoms): 105 to 473 s each on 16 vCPUs (AMD EPYC, Intel Xeon).", "levels of the glass in the DFT code, once with HSE06 and twice with dielectric-dependent PBE0, 6 runs (99 atoms): 345 to 867 s each on 16 vCPUs (AMD EPYC, Intel Xeon).", "melt and quench of the insulator on the channel with PET-MAD, 10 runs (287 atoms): 755 to 1,766 s each on 16 vCPUs (AMD EPYC, Intel Xeon).", "r²SCAN relaxation of the stack in the DFT code, 10 runs (377 atoms): 460 to 949 s each on 16 vCPUs (AMD EPYC, Intel Xeon)."]}